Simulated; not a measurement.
{"formula": "CaPd4Ga8", "space_group": "I4/mmm", "property": "plasma frequency and Fermi velocity", "method": {"name": "r²SCAN", "program": "The DFT code and BoltzTraP2 26.3.1", "known_error": "In our tests on 28 metals, its plasma frequencies missed the measured ones by 13% in the median and were mostly too high, most of all in the magnets Fe and FeSn, at 1.7 and 2.6 times the measured."}, "notes": ["BoltzTraP2 interpolated the bands from 714 irreducible k-points. The sums over the Fermi surface are at 300 K, without spin–orbit coupling. The plasma frequency is Drude's, unscreened. All electrons are taken to have one mean free path λ, which isn't calculated. Correlations that make electrons heavier are left out."], "values": {"plasma_frequency_eV": 4.7, "rms_fermi_velocity_1e5_m_per_s": 6.73, "resistivity_times_mean_free_path_1e-16_ohm_m2": 15.9, "lowest_plasma_frequency_eV": 3.9, "highest_plasma_frequency_eV": 5.05, "resistivity_times_mean_free_path_along_best_axis_1e-16_ohm_m2": 14.0, "resistivity_times_mean_free_path_along_worst_axis_1e-16_ohm_m2": 21.9}, "structure": {"cell": {"a": 8.773, "c": 5.515}, "sites": [["Ca", "2a", 0, 0, 0], ["Pd", "8f", 0.25, 0.25, 0.25], ["Ga", "8i", 0.3509, 0, 0], ["Ga", "8j", 0.2791, 0.5, 0]], "relaxed_in": "r²SCAN", "starting_structure": "a calculated one from the Alexandria database"}, "ground_state": {"method": "r²SCAN", "program": "dft", "energy_above_hull_meV_per_atom": 51, "magnetic_order": "none"}, "notes_on_the_results": {"notes": ["The plasma frequency is 5.05 eV in the ab plane and 3.90 along c, with a root mean square of 4.70. On their own k-mesh, these sums have 0.31 states per eV and atom at the Fermi level.", "The resistivity times λ is 14.0 × 10⁻¹⁶ Ω m² in the ab plane and 21.9 along c, with a harmonic mean of 15.9."]}, "run_times": {"this_property": ["r²SCAN single point with band energies (13 atoms, 256 k-points, bands at 46 k-points): 30 s on 4 vCPUs (Intel Xeon).", "r²SCAN single point with band energies, 6 runs (13 atoms, 256 k-points): from 14 s (bands at 265 k-points) to 27 s (bands at 320 k-points) on 16 vCPUs, summing to 1.9 min.", "BoltzTraP2, band interpolation and Boltzmann transport, 4 runs (13 atoms, 6 bands): from 5 s (46 irreducible k-points) to 10 s (714 irreducible k-points) on 4 vCPUs, summing to 29 s.", "Together these used 35 vCPU-minutes."]}}